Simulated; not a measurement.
{"formula": "Ag3Sn2Ge3P6", "space_group": "I-43m", "property": "point defect", "of": {"defect": "As on P's site"}, "method": {"name": "r²SCAN supercell at one k-point, searched from several starting structures in PBEsol, corrected for its size, and set against HSE06's band edges", "program": "VASP 6.6.1, with our DFT code for the band edges and the permittivity, and pydefect 0.10.1 for the correction", "known_error": "This sort of defect wasn't checked systematically, but donors' levels deeper than 0.1 eV were 0.4 eV from measured ones on average, and anion vacancies' 0.6 eV; formation energies were 0.5 eV off for Schottky and Frenkel pairs, nearly all in halides, and a like calculation of neutral oxygen vacancies was 0.8 eV off."}, "notes": ["Charges from +2 to −2 were calculated, in a supercell of 56 atoms whose images lie 10.5 Å apart. There, at one mean-value k-point, away from Γ, VASP relaxed 15 defect structures with PBEsol, and then, with r²SCAN, the best at each charge that the defect held. A relaxation stops, often at its first step in the second functional, once it is predicted to gain under 4 meV more in the first or 8 meV in the second, and that gain is counted. One that runs out of steps may have up to 50 meV left. The size correction (after Kumagai and Oba) uses a static permittivity of 19.5, from our DFT code's perturbation theory with r²SCAN. That functional gives this crystal a direct gap of only 0.35 eV, so the permittivity is a rough one, from a coarse k-mesh that avoids the points of high symmetry.", "An electron that might trap itself beside it wasn't sought. Only the nearest neighbours are listed, so longer bonds may be left out."], "caution": "The crystal's structure or ground state is in some doubt; see the notes after the results.", "values": {"host_band_gap_eV": 0.5, "stable_charges": [0], "transition_levels": [], "formation_energy_with_fermi_level_at_valence_band_top_eV": {"0": -0.02}, "formation_energy_with_fermi_level_in_mid_gap_eV": -0.02, "growth_for_these_energies": {"favours_the_defect": "most", "chemical_potentials_from_elements_at_0_K_eV": {"As": -0.09, "P": -0.13}, "in_equilibrium_with": ["elemental Ag", "solid Ag₃SnP₇ from the Materials Project", "solid GeAs from the Materials Project", "solid SnAs (structure by analogy)"]}}, "structure": {"cell": {"a": 10.541}, "sites": [["Ag", "12e", 0.1941, 0, 0], ["Sn", "8c", 0.2064, 0.2064, 0.2064], ["Ge", "12d", 0.25, 0.5, 0], ["P", "24g", 0.1253, 0.1253, 0.6341]], "relaxed_in": "r²SCAN", "starting_structure": "a measured one from the Crystallography Open Database"}, "ground_state": {"method": "r²SCAN", "program": "our DFT code", "energy_above_hull_meV_per_atom": 0, "magnetic_order": "none"}, "notes_on_the_results": {"notes": ["Aligned by the mean electrostatic potential, HSE06's valence-band top lies 0.08 eV below r²SCAN's, and its conduction-band bottom 0.09 eV above r²SCAN's, whose gap is 0.33 eV with the supercell's settings. These values leave out spin–orbit coupling, which hardly changes the ground state's gap. Unless it is said below, a deep level stays put while those edges move, so its depth changes by that edge's shift.", "The defect is neutral at every Fermi level, with no level in the gap.", "At a charge of 0, it has 2 Ge at 2.43 Å, 1 Ag at 2.69 Å and 1 Sn at 2.69 Å, where P had 2 Ge at 2.34 Å, 1 Ag at 2.60 Å and 1 Sn at 2.62 Å.", "When neutral it costs about nothing, so it mixes freely with the host.", "The remaining notes are on the crystal's structure and ground state.", "The ground state's band edges weren't searched for again with spin–orbit coupling, so its gap with that may be too wide.", "In r²SCAN, a gap as narrow as this crystal's is often half the real one, or less."]}, "run_times": {"this_property": ["Our DFT code, r²SCAN single point (28 atoms, 3×3×3 k-mesh): 25 s on 4 vCPUs (AMD EPYC).", "Our DFT code, HSE06 single point with band energies (28 atoms, 3×3×3 k-mesh, bands at 4 k-points): 2.5 min on 32 vCPUs (AMD EPYC).", "Our DFT code, r²SCAN single point with band energies (28 atoms, 32 k-points, bands at 4 k-points): 43 s on 4 vCPUs (AMD EPYC).", "Our DFT code, r²SCAN DFPT permittivity and Born charges with their ground state (28 atoms, 3×3×3 k-mesh): 13 min on 16 vCPUs (AMD EPYC).", "Our DFT code, r²SCAN DFPT Γ-point phonons with their ground state (28 atoms, 3×3×3 k-mesh): 43 min on 16 vCPUs (AMD EPYC).", "pydefect, finite-size charge corrections, 12 runs: 2 s each on 4 vCPUs (Intel Xeon), summing to 24 s.", "Its runs, timed or not, include those on the perfect crystal, and any on an element, but not those behind its hull of competing phases."]}}